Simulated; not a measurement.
{"formula": "SrAgF6", "space_group": "P-1", "property": "magnetic ordering temperature, exchange couplings and magnons", "method": {"name": "r²SCAN fit to collinear orders' energies, with a classical Monte Carlo", "program": "The DFT code and UppASD 6.0.2", "known_error": "Our tests had too few crystals with such spins to give its error."}, "notes": ["These values belong to the calculated collinear order, which may well not be the real one, and another order would have others.", "The couplings are from the energies of collinear orders, with the relaxed crystal held. 36 runs were made, in cells of up to 32 atoms. The k-meshes have 40 to 108 points.", "The model leaves out anisotropy, which can hold a collinear order against a small gain.", "The Curie–Weiss temperature is much rougher than an ordering temperature, and can have the wrong sign where couplings compete.", "A coupling's neighbours are the number of such pairs that an atom of its first site has, on average.", "With the same couplings, quantum spins S would have mean-field and Curie–Weiss temperatures (S + 1)/S times as large as these classical ones.", "The remaining notes are on the crystal's structure and ground state.", "r²SCAN can choose the wrong magnetic order, or give one to a crystal that really has none."], "caution": "Some of these results are doubtful; see the notes after them.", "values": {"neel_temperature_K": null, "mean_field_temperature_K": null, "curie_weiss_temperature_K": -32, "model_keeps_the_order": false, "magnon_bandwidth_meV": null, "mean_spins_with_what_they_induce_μB": {"Ag": 1.0}, "chief_couplings": [{"pair": "Ag–Ag", "distance_Å": 4.52, "neighbours": 2, "spins": "opposed", "J_meV": -0.06}, {"pair": "Ag–Ag", "distance_Å": 4.84, "neighbours": 2, "spins": "opposed", "J_meV": 0.04}, {"pair": "Ag–Ag", "distance_Å": 4.93, "neighbours": 2, "spins": "parallel", "J_meV": 0.09}, {"pair": "Ag–Ag", "distance_Å": 6.11, "neighbours": 2, "spins": "opposed", "J_meV": 0.06}, {"pair": "Ag–Ag", "distance_Å": 6.17, "neighbours": 2, "spins": "parallel", "J_meV": 0.11}, {"pair": "Ag–Ag", "distance_Å": 6.48, "neighbours": 2, "spins": "opposed", "J_meV": -4.3}, {"pair": "Ag–Ag", "distance_Å": 8.7, "neighbours": 2, "spins": "parallel", "J_meV": -0.07}, {"pair": "Ag–Ag", "distance_Å": 9.04, "neighbours": 2, "spins": "parallel", "J_meV": -0.03}]}, "structure": {"cell": {"a": 4.518, "b": 6.111, "c": 4.838, "alpha": 101.15, "beta": 82.37, "gamma": 127.31}, "sites": [["Ag", "1a", 0, 0, 0], ["Sr", "1g", 0, 0.5, 0.5], ["F", "2i", 0.1124, 0.7556, 0.0603], ["F", "2i", 0.2889, 1.0472, 0.6554], ["F", "2i", 0.4157, 0.3576, 0.2543]], "relaxed_in": "r²SCAN", "starting_structure": "a calculated one from the Alexandria database"}, "ground_state": {"method": "r²SCAN", "program": "dft", "energy_above_hull_meV_per_atom": 0, "magnetic_order": "antiferromagnetic"}, "notes_on_the_results": {"notes": ["They are fitted to E = −Σ J e·e over pairs of unit vectors, so a positive J favours parallel spins. There are 14 couplings, out to 9.0 Å, which take in those of longer bonds. Of the couplings, 6 are too small to tell from none, and taken as none. The fit misses the energies by 0.04 meV per spin, where those energies span 9.2 meV per spin. Divalent silver is like divalent copper, for which KCuF₃ came out over four times too warm, and it has hardly been tested here.", "All of one atom's couplings add up to: Ag +8.74 meV. In such a sum each counts as positive where it favours this order. In the model, parallel spins lie 8.5 meV per spin above this order, with the structure held.", "Cooled in UppASD, the model ends in a spiral or canted state, 0.14 meV per spin below this order. That gain is 3.1% of the cooled state's energy. In that state the Ag–Ag pairs at 6.11 Å that are opposed in this order have a mean cosine of +0.94, and the Ag–Ag pairs at 8.70 Å that are parallel in this order have a mean cosine of −0.03.", "In a classical Monte Carlo (UppASD) the cooled state orders at 9.9 K, against 35 K in mean field. Since that state isn't the collinear order that was calculated, neither of its temperatures is given as a value. In one direction the order has next to no stiffness, so the Monte Carlo's figure depends much on the shape of the sample that was simulated, and isn't given as a value.", "The remaining notes are on the crystal's structure and ground state.", "The crystal's relaxation moved far from the starting structure.", "Without a U, the gap in r²SCAN of a compound with moments on an open d shell can be several times too narrow."]}, "run_times": {"this_property": ["r²SCAN single point, 36 runs (spin-polarised): from 9 s (16 atoms, 80 k-points) to 35 s (32 atoms, 48 k-points) on 16 vCPUs (AMD EPYC), summing to 9.9 min.", "UppASD, classical Heisenberg Monte Carlo temperature scan with the model's ground state (2 spins and 16 couplings per cell, supercells of some thousands of spins): 2.4 min on 16 vCPUs (AMD EPYC).", "Together these used 3.3 vCPU-hours."]}}